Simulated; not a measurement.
{"formula": "Cs2Hg2CrBr4", "space_group": "I4/mmm", "property": "band gap", "method": {"name": "HSE06, without phonons or spin–orbit coupling, but for the values that name the coupling", "program": "dft", "known_error": "In our tests on 44 magnetic insulators of 3d metals, HSE06 missed the measured gap, mostly an edge of absorption, by 0.7 eV on average, and was usually too wide."}, "notes": ["Whether the gap is direct is judged in the zone of the magnetic cell, which is 4 times as large as the crystal's primitive cell and folds its bands.", "That is with the moments along c, and is only an estimate, since a magnet's band edges may be other states in the two methods.", "The remaining notes are on the crystal's structure and ground state.", "r²SCAN+rVV10 can choose the wrong magnetic order, or give one to a crystal that really has none."], "structure": {"cell": {"a": 8.074, "c": 9.134}, "sites": [["Cs", "4d", 0, 0.5, 0.25], ["Hg", "4e", 0, 0, 0.3245], ["Cr", "2a", 0, 0, 0], ["Br", "8h", 0.2218, 0.2218, 0]], "relaxed_in": "r²SCAN+rVV10", "starting_structure": "a calculated one from the Alexandria database"}, "values": {"band_gap_eV": 2.22, "gap_type": "indirect", "least_direct_gap_eV": 2.31, "band_gap_with_spin_orbit_eV": 2.2}, "ground_state": {"method": "r²SCAN+rVV10", "program": "dft", "energy_above_hull_meV_per_atom": 30, "band_gap_eV": 1.01, "band_gap_with_spin_orbit_eV": 0.99, "magnetic_order": "antiferromagnetic"}, "notes_on_the_results": {"notes": ["The gap with spin–orbit coupling is HSE06's, less the 0.02 eV that the coupling takes from the gap in r²SCAN+rVV10 on this structure."]}, "run_times": {"this_property": ["HSE06 single point with band energies (36 atoms, 9 k-points, bands at 3 k-points, spin-polarised): 2.2 min on 32 vCPUs (Intel Xeon)."]}}